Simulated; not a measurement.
{"formula": "Pd7ZnSb2As2", "space_group": "I4/mmm", "property": "optical response and colour of a metal", "method": {"name": "r²SCAN", "program": "dft", "known_error": "In our tests on 21 metals, its reflectance near 633 nm missed the measured one by 4 percentage points in the median, but by 19 to 28 in copper, TiN and AuAl₂, and in an earlier test by 38 in VN."}, "notes": ["The spectrum is that of independent particles, without local fields or spin–orbit coupling. The free electrons' damping isn't calculated, but taken as 0.1 eV. The transitions between bands are smeared by 0.1 eV, and their lifetimes, which would smooth peaks and dips, are left out.", "A reflectance is a flat surface's at normal incidence, and the colour is that of its mirror reflection in daylight. They and ε are means over polarisations. The film is free-standing and has that mean ε, and the sunlight is AM1.5G. The sphere is far smaller than the wavelength, and a value for a range is a mean over photon energy.", "The lowest plasmon is taken as the first energy at which ε₁ rises through zero with an ε₂ under 2, or under 5 if that zero is sharp."], "values": {"unscreened_plasma_energy_of_free_electrons_eV": 4.36, "least_unscreened_plasma_energy_over_polarisations_eV": 2.72, "polarisation_of_plasmon_and_onset": "across c", "lowest_plasmon_eV": null, "interband_onset_eV": null, "reflectance_percent": {"450 nm": 61, "550 nm": 65, "633 nm": 68, "650 nm": 69}, "permittivity_at_633_nm": {"ε1": -13, "ε2": 21}, "interband_ε2": {"0.5 eV": 69, "0.75 eV": 60, "1 eV": 51, "1.25 eV": 40, "1.5 eV": 29, "2 eV": 20, "3 eV": 9.5, "5 eV": 4.5}, "plasmonic_quality_−ε1/ε2_at_633_nm": 0.63, "colour_CIELAB": {"L*": 85, "a*": 0, "b*": 4, "C*": 4}, "sunlight_absorbed_by_an_opaque_piece_percent": 32, "daylight_through_a_10_nm_film_percent": 24, "width_of_hyperbolic_range_eV": 0.0, "absorption_of_a_small_sphere_in_water_um2_per_um3": {"400 to 700 nm": 17, "700 to 1350 nm": 3.6}, "mean_interband_ε2_from_800_to_2500_nm": 48}, "structure": {"cell": {"a": 3.874, "c": 30.053}, "sites": [["Pd", "2a", 0, 0, 0], ["Pd", "4e", 0, 0, 0.1976], ["Pd", "8g", 0, 0.5, 0.0661], ["Zn", "2b", 0, 0, 0.5], ["Sb", "4e", 0, 0, 0.2869], ["As", "4e", 0, 0, 0.1154]], "relaxed_in": "r²SCAN", "starting_structure": "a calculated one from the Alexandria database"}, "ground_state": {"method": "r²SCAN", "program": "dft", "energy_above_hull_meV_per_atom": 99, "magnetic_order": "none"}, "notes_on_the_results": {"notes": ["The free electrons' plasma energy is 4.36 eV (5.0 across c and 2.7 along c). The plasmon is given for light polarised across c, where the crystal conducts best. That polarisation's ε₁ first rises through zero at 7.32 eV, but with an ε₂ of 2.6 that is too damped to count as a plasmon. With such a loss a zero counts only if its width is under a fifth of its energy, and this one's width is 3.33 eV. That polarisation has no plasmon up to 24 eV.", "For light polarised across c, the ε₂ of the transitions between bands is already over 1 at 0.3 eV, the lowest energy that is looked at, so no onset is given.", "At 633 nm, by axis, ε is −17 + 21i across c and −6.5 + 21i along c. Depending on the polarisation, it reflects 72% across c and 61% along c, a contrast of 11 points.", "The absorption of a small sphere of it in water has no strong, clear peak between 0.5 and 5 eV, but rises to 106 μm² per μm³ by 5 eV. The sphere's plasmon needs ε₁ near −3.5 and a small ε₂.", "From 5.91 eV to 6.62 eV, ε₁ is negative for one polarisation and positive for another, and that is the widest of several such stretches. But to count as hyperbolic it has to be larger in size than ε₂ in both, and no such range is 0.05 eV wide. Within that stretch it comes nearest at 6.04 eV, where ε is −0.84 + 3.4i across c and 0.35 + 5.0i along c."]}, "run_times": {"this_property": ["r²SCAN single point with independent-particle optics (12 atoms, 256 k-points, 128-point k-mesh for the optics, 203 bands, k·p interpolation between the k-points): 2.5 min on 4 vCPUs (Intel Xeon)."]}}